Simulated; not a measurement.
{"formula": "Y2Cu7", "space_group": "R-3m", "property": "relaxed structure and formation energy", "method": {"name": "r²SCAN", "program": "dft", "known_error": "On alloys and other crystals with few anions or none in our tests, it missed measured formation enthalpies by 0.05 eV per atom and volumes by 1.5% on average. Its competing phases and elements may have used any of our builds. Put on one zero, their energies agreed within 0.13 meV per atom in nine of ten, but about one magnetic run in fifty ended in another state."}, "notes": ["A learned potential took the relaxation's first steps, and DFT finished it. No distortion of lower symmetry was looked for, except any that an order of spins or orbitals brings, so the crystal may be unstable against one.", "The hull is built from a list of measured and predicted phases of these elements, in the same method. Most of those were relaxed by a learned potential and then loosely by DFT, which in a few left the potential's cell as it was.", "In our tests the cohesive energies of 22 transition metals missed by 0.4 eV per atom on average, and a compound carries its elements' errors in proportion.", "The states at the Fermi level are averaged over about 0.1 eV.", "A label such as Y1 counts that element's sites, in the structure's order.", "The formation energy is relative to hcp Y (ferromagnetic in r²SCAN, unlike the real metal; the moments lower that metal by about 40 meV per Y atom) and fcc Cu.", "Our list of phases has no other structure of this formula, so none was compared."], "values": {"formation_energy_eV_per_atom": -0.186, "energy_above_hull_meV_per_atom": 24, "cohesive_energy_eV_per_atom": 4.13, "band_gap_eV": 0.0, "states_at_fermi_level_per_eV_per_atom": 0.62, "unenhanced_sommerfeld_coefficient_mJ_per_K2_per_mol_of_atoms": 1.47, "density_g_per_cm3": 7.54, "volume_Å3_per_atom": 15.23, "magnetic_order": "none", "dimensions_of_bonding": 3, "is_polar": false, "nearest_neighbours_Å": {"Cu–Cu": 2.49, "Y–Cu": 2.91}, "neighbours": {"Y1": "12 Cu (6 at 2.91, 3 at 3.00 and 3 at 3.19 Å) and 4 Y (3 at 3.24 and 1 at 3.61 Å)", "Y2": "18 Cu (6 at 2.92, 6 at 3.15 and 6 at 3.34 Å) and 2 Y at 3.61 and 3.76 Å", "Cu1": "6 Cu at 2.59 Å and 6 Y at 3.00 Å [icosahedron]", "Cu2 and Cu3": "9 Cu (6 at 2.49 to 2.51 and 3 at 2.92 Å) and 3 Y at 2.92 Å", "Cu4": "8 Cu (2 at 2.50, 2 at 2.51 and 4 at 2.53 Å) and 4 Y at 3.15 Å [icosahedron]", "Cu5": "7 Cu at 2.49 to 2.59 Å and 5 Y (2 at 2.91, 1 at 3.19 and 2 at 3.34 Å) [icosahedron]"}, "lowest_mixture_of_other_formulas": [{"formula": "YCu5", "space_group": "P6/mmm", "share_of_atoms": 0.667, "formation_energy_eV_per_atom": -0.194, "structure_is_from": "the Materials Project"}, {"formula": "YCu2", "space_group": "Imma", "share_of_atoms": 0.333, "formation_energy_eV_per_atom": -0.244, "structure_is_from": "the Materials Project"}], "energy_above_that_mixture_meV_per_atom": 24}, "structure": {"cell": {"a": 5.056, "c": 37.149}, "sites": [["Y", "6c", 0, 0, 0.3523], ["Y", "6c", 0, 0, 0.4494], ["Cu", "3a", 0, 0, 0], ["Cu", "6c", 0, 0, 0.112], ["Cu", "6c", 0, 0, 0.2216], ["Cu", "9d", 0.5, 0, 0.5], ["Cu", "18h", 0.1661, 0.8339, 0.7241]], "relaxed_in": "r²SCAN", "before_relaxation": {"source": "a calculated one from the Alexandria database", "space_group": "R-3m", "cell": {"a": 5.139, "c": 37.118}, "sites": [["Y", "6c", 0, 0, 0.3524], ["Y", "6c", 0, 0, 0.4495], ["Cu", "3a", 0, 0, 0], ["Cu", "6c", 0, 0, 0.1119], ["Cu", "6c", 0, 0, 0.2217], ["Cu", "9d", 0.5, 0, 0.5], ["Cu", "18h", 0.1658, 0.8342, 0.7238]]}}, "notes_on_the_results": {"notes": ["The relaxed crystal is itself among the listed phases, one from Alexandria.", "No lower state came from starting with parallel or opposed spins."]}, "run_times": {"relaxation_and_ground_state": ["The learned potential PET-MAD, first guess at the structure, which DFT may not use (18 atoms): 15 s on 4 vCPUs (AMD EPYC).", "r²SCAN single point, 9 runs (18 atoms): from 14 s (128 k-points, light settings) to 41 s (121 k-points, spin-polarised, light settings) on 4 vCPUs, summing to 4.0 min.", "r²SCAN single point, 3 runs: from 12 s (18 atoms, 432 k-points) to 27 s (36 atoms, 64 k-points, spin-polarised, light settings) on 16 vCPUs (AMD EPYC), summing to 53 s.", "r²SCAN relaxation, 2 runs (18 atoms, 4 steps): 14 s (169 k-points) and 21 s (432 k-points) on 16 vCPUs (AMD EPYC).", "r²SCAN single point with band energies (18 atoms, 200 k-points, bands at 88 k-points): 21 s on 16 vCPUs (AMD EPYC).", "Together these used 46 vCPU-minutes."]}}